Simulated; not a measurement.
{"formula": "Rh2Cu3Zn3", "space_group": "Pmmm", "property": "Bader charges", "method": {"name": "r²SCAN, with Bader's analysis of the density", "program": "our DFT code", "known_error": "In our tests on over 100 crystals, our DFT code's and VASP's mean charges of an element differed by 0.01 e in the median, and by about 0.3 e at most, in perchlorates, where our DFT code's match a calculation with all the electrons."}, "notes": ["A Bader charge is not an oxidation state: in a salt it's usually smaller, and in an alloy it also counts how the atoms share the space.", "Our own script averages the atoms' charges, and gives any maximum of the density on a bond between two like atoms of a non-metal or metalloid to those atoms.", "Electrons between the atoms, as in an electride, count as an atom's unless the density has a maximum there."], "values": {"mean_charges_e": {"Rh": -0.54, "Cu": 0.02, "Zn": 0.34}, "mean_basin_volumes_Å3": {"Rh": 16.4, "Cu": 11.7, "Zn": 11.2}}, "structure": {"cell": {"a": 3.751, "b": 3.847, "c": 7.038}, "sites": [["Rh", "2q", 0, 0, 0.2527], ["Cu", "1e", 0, 0.5, 0], ["Cu", "2t", 0.5, 0.5, 0.2449], ["Zn", "1b", 0.5, 0, 0], ["Zn", "1d", 0.5, 0, 0.5], ["Zn", "1g", 0, 0.5, 0.5]], "relaxed_in": "r²SCAN", "starting_structure": "a calculated one from the Alexandria database"}, "ground_state": {"method": "r²SCAN", "program": "our DFT code", "energy_above_hull_meV_per_atom": 9, "magnetic_order": "none"}, "run_times": {"this_property": ["Our DFT code, r²SCAN single point with Bader charges (8 atoms, 810 k-points): 40 s on 4 vCPUs (AMD EPYC)."]}}